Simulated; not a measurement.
{"series": "ScCl2*, on the clean faces of conductors", "what_changes": "the face", "about": "These values are gathered from the members' own records, and the series may have further members that aren't given here. A pair of members is compared in the methods that have both. The methods disagree on it if two put it in opposite orders, each by more than any stated margin, and it's otherwise too close to tell if one is within that margin. Signs are counted likewise. A percentage is null where the mean size is within the margin. Agreement between methods doesn't show that they're right.", "quantities": [{"quantity": "the energy of Sc(solid) + 2 HCl(g) → ScCl2* + H2(g), in eV", "methods_and_checks": ["Plane-wave PAW DFT. rev-vdW-DF2 made the structures and vibrations, from starts that learned potentials proposed, and r²SCAN+rVV10, optB88-vdW and RPBE are single points on those structures. optB88-vdW is close kin to rev-vdW-DF2, so their agreement shows little, and RPBE has no dispersion, so it binds large fragments too weakly. A star marks what is adsorbed. Each fragment is alone in its cell on a clean face, where a film that grows is crowded and rough. Energies are electronic, with no zero-point energy unless they say so. Against 9 binding energies of H, O and small molecules on Ru, Rh and Ir, derived from measurements, the mean absolute error was 0.33 eV (29% of the mean size) in rev-vdW-DF2, 0.49 (43%) in r²SCAN+rVV10, 0.33 (29%) in optB88-vdW and 0.29 (25%) in RPBE. In rev-vdW-DF2, all of them were too strong. RPBE's error is mostly that of NH₃ and two alkanes, which it binds too weakly or not at all. In rev-vdW-DF2, 7 differences between them of over 0.2 eV (0.61 on average) were 25% off, and 100% had the right sign. So rev-vdW-DF2 missed our pass mark (0.2 eV and 25%, with differences under 50% off and 85% right in sign). Trends between faces are barely tested. No measured case had a halogen, a precursor or a large ligand, or was on Mo or a compound. In all 26 whole reactions that were checked against tabulated enthalpies (of metal halides, carbonyls and RuO₄), all four methods put the way from the gaseous precursor to the film too far uphill, by a mean 1.6 to 1.9 eV a molecule (47% to 57% of the mean size). Their spread doesn't show this error, and how it's shared among the steps is unknown."], "members": [{"member": "Al₃Sc(111)", "rev-vdW-DF2": -4.9, "r²SCAN+rVV10": -5.19, "optB88-vdW": -5.08, "RPBE": -4.21}, {"member": "ScSi(010)", "rev-vdW-DF2": -5.11, "r²SCAN+rVV10": -5.52, "optB88-vdW": -5.36, "RPBE": -4.49}], "agreement": {"margin": 0.05, "all methods but RPBE": {"on_each_member's_sign": {"agree": 2, "disagree": 0}, "on_each_pair's_order": {"agree": 1, "disagree": 0}}, "all methods": {"on_each_member's_sign": {"agree": 2, "disagree": 0}, "on_each_pair's_order": {"agree": 1, "disagree": 0}}, "r²SCAN+rVV10 against rev-vdW-DF2": {"on_each_member's_sign": {"agree": 2, "disagree": 0}, "on_each_pair's_order": {"agree": 1, "disagree": 0}, "mean_difference": -0.35, "mean_absolute_difference_as_percent_of_the_mean_size": 7.0, "mean_absolute_difference_in_changes_between_members_as_percent_of_their_mean_size": 57.1}, "optB88-vdW against rev-vdW-DF2": {"on_each_member's_sign": {"agree": 2, "disagree": 0}, "on_each_pair's_order": {"agree": 1, "disagree": 0}, "mean_difference": -0.215, "mean_absolute_difference_as_percent_of_the_mean_size": 4.3, "mean_absolute_difference_in_changes_between_members_as_percent_of_their_mean_size": 33.3}, "RPBE against rev-vdW-DF2": {"on_each_member's_sign": {"agree": 2, "disagree": 0}, "on_each_pair's_order": {"agree": 1, "disagree": 0}, "mean_difference": 0.655, "mean_absolute_difference_as_percent_of_the_mean_size": 13.1, "mean_absolute_difference_in_changes_between_members_as_percent_of_their_mean_size": 33.3}}}]}